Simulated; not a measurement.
{"formula": "HgPuSnCl6", "space_group": "P312", "property": "relaxed structure and formation energy", "method": {"name": "r²SCAN+rVV10", "program": "dft", "known_error": "On compounds of Pa to Cm in our tests, with or without rVV10, it missed over 50 measured formation enthalpies by 0.07 to 0.08 eV per atom and 147 volumes by 2.2% on average."}, "notes": ["A learned potential took the relaxation's first steps, and DFT finished it. No distortion of lower symmetry was looked for, except any that an order of spins or orbitals brings, so the crystal may be unstable against one.", "The hull is built from a list of measured and predicted phases of these elements, in the same method. Most of those were relaxed by a learned potential and then loosely by DFT, which in a few left the potential's cell as it was.", "In our tests the cohesive energies of Th to Cm missed by up to 1 eV per atom.", "The density takes Pu's mass number as 244.", "Our list of phases has no other structure of this formula, so none was compared.", "A partly filled 5f shell has several states in r²SCAN, and a calculation can end in one that is up to 0.1 eV per atom above the lowest, with another gap and another ranking of the magnetic orders.", "The moments on plutonium are the spins alone, without the orbital moment, which opposes the spin and is usually as large or larger. The real moments on plutonium, and their order, may be quite different, or they may vanish. With five 5f electrons plutonium's real moment is about 1 μB at most, and with six it is zero, so a larger spin here doesn't mean a larger real moment.", "Plutonium has no stable isotope, so this crystal is radioactive.", "Its gap is called direct or indirect in the zone of the magnetic cell, which is twice as large as the crystal's primitive cell and folds its bands. r²SCAN puts the filled 5f levels of plutonium too high and the empty ones too low, so the real gap may be much wider than r²SCAN's, as it was by 1.5 to 2 eV in our tests of three dioxides.", "The calculation leaves out spin–orbit coupling, which may narrow its gap.", "r²SCAN+rVV10 can choose the wrong magnetic order, or give one to a crystal that really has none."], "caution": "Some of these results are doubtful; see the notes after them.", "structure": {"cell": {"a": 7.24, "c": 6.038}, "sites": [["Hg", "1a", 0, 0, 0], ["Pu", "1d", "1/3", "2/3", 0.5], ["Sn", "1f", "2/3", "1/3", 0.5], ["Cl", "6l", 0.0105, 0.359, 0.2545]], "relaxed_in": "r²SCAN+rVV10", "before_relaxation": {"source": "a calculated one from the Alexandria database", "space_group": "P312", "cell": {"a": 7.25, "c": 8.518}, "sites": [["Hg", "1a", 0, 0, 0], ["Pu", "1d", "1/3", "2/3", 0.5], ["Sn", "1f", "2/3", "1/3", 0.5], ["Cl", "6l", 0.022, 0.3808, 0.3273]]}}, "values": {"formation_energy_eV_per_atom": -1.503, "energy_above_hull_meV_per_atom": 185, "cohesive_energy_eV_per_atom": 3.26, "band_gap_eV": 0.14, "gap_is_direct": false, "least_direct_gap_eV": 0.38, "density_g_per_cm3": 4.7, "volume_Å3_per_atom": 30.45, "magnetic_order": "antiferromagnetic", "kind_of_order_is_decided_in_this_method": true, "net_moment_μB_per_formula_unit": 0.0, "dimensions_of_bonding": 3, "is_polar": false, "nearest_neighbours_Å": {"Pu–Cl": 2.72, "Sn–Cl": 2.82, "Hg–Cl": 2.99}, "neighbours": {"Hg": "6 Cl at 2.99 Å [HgCl₆ octahedron, angles 82 to 96°]", "Pu": "6 Cl at 2.72 Å [PuCl₆ octahedron, angles 84 to 93°]", "Sn": "6 Cl at 2.82 Å [SnCl₆ octahedron, angles 80 to 95°]", "Cl": "1 Pu at 2.72 Å, 1 Sn at 2.82 Å and 1 Hg at 2.99 Å"}, "lowest_mixture_of_other_formulas": [{"formula": "PuCl3", "space_group": "P6_3/m", "share_of_atoms": 0.444, "formation_energy_eV_per_atom": -2.514, "structure_is_from": "the Materials Project"}, {"formula": "SnCl2", "space_group": "Pnma", "share_of_atoms": 0.333, "formation_energy_eV_per_atom": -1.218, "structure_is_from": "the Materials Project"}, {"formula": "HgCl", "space_group": "I4/mmm", "share_of_atoms": 0.222, "formation_energy_eV_per_atom": -0.738, "structure_is_from": "the Materials Project"}], "energy_above_that_mixture_meV_per_atom": 185}, "notes_on_the_results": {"notes": ["The crystal's relaxation moved far from the starting structure.", "Through its 6 Cl, Hg shares corners with 6 Pu and 6 Sn. Through its 6 Cl, Pu shares edges with 3 Sn, and corners with 6 Hg. Through its 6 Cl, Sn shares edges with 3 Pu, and corners with 6 Hg.", "The crystal's strongest bonds, judged by their lengths, formed layers before its relaxation, and now form a three-dimensional network. A bond that joins them, Hg–Cl, has shortened from 3.87 to 2.99 Å.", "The formation energy is relative to solid Hg, distorted δ-Pu (not its usual form, antiferromagnetic in r²SCAN+rVV10, unlike the real metal), grey Sn and Cl₂ molecules.", "In its magnetic order, a distortion strains the crystal by up to 0.6% and shifts atoms by up to 0.02 Å, which is averaged out in the structure that is given.", "Its bands and formation energy have no values with spin–orbit coupling, since the run with it ended with other moments than the run without, which may or may not be the coupling's doing. In r²SCAN+rVV10 their gaps are 0.12 eV with it and 0.14 eV without it, on their own k-mesh."]}, "run_times": {"relaxation_and_ground_state": ["The learned potential PET-OMat, first guess at the structure, which DFT may not use (9 atoms): 11 s on 4 vCPUs (AMD EPYC).", "r²SCAN+rVV10 single point, 8 runs (9 atoms, spin-polarised): from 73 s to 3.3 min (both of those: 4×4×4 k-mesh, light settings) on 4 vCPUs (Intel Xeon), summing to 18 min.", "r²SCAN+rVV10 single point, 7 runs (18 atoms, spin-polarised, light settings): from 46 s (32 k-points) to 3.4 min (40 k-points) on 16 vCPUs (Intel Xeon), summing to 13 min.", "r²SCAN+rVV10 relaxation, 10 runs (spin-polarised): from 2.9 min (9 atoms, 150 k-points, 4 steps) to 31 min (18 atoms, 72 k-points, 11 steps) on 16 vCPUs (Intel Xeon), summing to 1.7 h.", "r²SCAN+rVV10 single point with band energies, 3 runs (18 atoms, spin-polarised): from 86 s (24 k-points, bands at 12 k-points) to 7.1 min (72 k-points, bands at 108 k-points) on 16 vCPUs (Intel Xeon), summing to 12 min.", "r²SCAN+rVV10+SOC single point with band energies, 2 runs (18 atoms, 24 k-points): 31 min (bands at 12 k-points) and 43 min (with a search for the band edges over many further k-points) on 16 vCPUs (Intel Xeon).", "Together these used 54 vCPU-hours."]}}